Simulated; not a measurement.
{"formula": "ScCo5", "space_group": "F-43m", "property": "orbital make-up of the electronic states", "method": {"name": "r²SCAN, with Löwdin's projections of the states", "program": "our DFT code", "known_error": "In our tests on 61 crystals, our DFT code and VASP agreed within 0.05 eV on a centre and 1 point on a share nine times in ten, but another choice of orbitals often changes a share by 10 to 60% of itself, and typically moves a centre by 0.1 eV, or by 0.3 for an early metal's d and 0.7 for a metal's p."}, "notes": ["Our DFT code projects the states on free atoms' orbitals, made orthogonal by Löwdin's method, and our own script averages over energy, so counts and shares are approximate.", "A shell's centre is the mean energy of the middle 80% of its filled states, over all its element's atoms, and its marks are the means around their 10% and 90% points. Its count includes its share of the bonds, so a formally empty shell has one too.", "Energies are from the Fermi level, and states are counted down to −12 eV, or −17 for Sc 3d. A shell may have gaps between its marks, so its centre is a mean and needn't be a level. Weight in a distant band can pull a mark far out, and the centre too.", "Densities of states are of both spins, and are converged to about 5%, except beside narrow peaks and in dips. Those at the Fermi level are averaged over about 0.1 eV, so beside a steep edge they take in its tail.", "The rest of the states lies in shells that aren't named, such as most elements' outer s, or in no orbital, as between the atoms. Most metals' empty p shells aren't projected on, so their neighbours' counts and shares take in part of that weight.", "The d shell of Sc is wide enough to take in part of the neighbours' states, so its weight in the filled states and at the Fermi level can be too high.", "The remaining notes are on the crystal's structure and ground state.", "r²SCAN puts the magnetic metals Cr, Fe and Co too low in energy beside many of their compounds, so one that has been made can seem unstable, most of all where that element is among its competing phases.", "r²SCAN can give a metal moments that are too large, or that the real one lacks, and can choose the wrong order."], "values": {"filled_shells": {"Sc 3d": {"electrons_per_atom": 2.1, "centre_eV": -2.47, "lower_mark_eV": -5.0, "upper_mark_eV": -0.6}, "Co 3d": {"electrons_per_atom": 7.8, "centre_eV": -2.84, "lower_mark_eV": -4.7, "upper_mark_eV": -1.0}}, "states_at_the_fermi_level_per_eV_per_atom": 0.87, "mean_states_per_eV_per_atom_in_ranges_from_the_fermi_level": {"−1.5 to 0 eV": 0.78, "−0.3 to 0 eV": 0.59, "0 to 0.3 eV": 1.11, "0 to 1.5 eV": 1.1}, "shares_at_the_fermi_level_percent": {"Co 3d": 85, "Sc 3d": 6, "the rest": 9}, "states_at_the_fermi_level_per_eV_per_atom_of_its_element": {"Sc 3d": 0.3, "Co 3d": 0.88}}, "structure": {"cell": {"a": 6.699}, "sites": [["Sc", "4a", 0, 0, 0], ["Co", "4c", 0.25, 0.25, 0.25], ["Co", "16e", 0.6251, 0.6251, 0.6251]], "relaxed_in": "r²SCAN", "starting_structure": "a calculated one from the Alexandria database"}, "ground_state": {"method": "r²SCAN", "program": "our DFT code", "energy_above_hull_meV_per_atom": 46, "magnetic_order": "ferromagnetic"}, "notes_on_the_results": {"notes": ["Within 1.5 eV of the Fermi level the density of states, per eV and atom and averaged over about 0.1 eV, is highest (1.56) at +0.30 eV. It stays above half of that from −0.08 to +1.33 eV. Within 1.5 eV of the Fermi level it is lowest (0.36) at the upper end of that range."]}, "run_times": {"this_property": ["Our DFT code, r²SCAN single point with density of states (6 atoms, 9×9×9 k-mesh, 17×17×17 k-mesh for the density of states, spin-polarised): 80 s on 4 vCPUs (Intel Xeon)."]}}